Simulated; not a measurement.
{"title": "A matched pair for the selective deposition of TaN: Ta(NMe₂)₅, with SiMe₃(NMe₂) as the inhibitor, on Cu(111) and on SiOCH", "precursor": "Ta(NMe₂)₅ [pentakis(dimethylamido)tantalum]", "inhibitor": "SiMe₃(NMe₂) [(dimethylamino)trimethylsilane]", "co-reactant": "NH₃ [ammonia]", "series": ["Selective deposition: each precursor, after SiMe₃(NMe₂) [(dimethylamino)trimethylsilane], on two surfaces. The first is bare Cu(111), and the second is methylated amorphous SiO₂ (a model of SiOCH), with 2.8 Si–CH₃ and 1.4 OH per nm²", "Selective deposition: Ta(NMe₂)₅ [pentakis(dimethylamido)tantalum], after each inhibitor, on two surfaces. The first is bare Cu(111), and the second is methylated amorphous SiO₂ (a model of SiOCH), with 2.8 Si–CH₃ and 1.4 OH per nm²"], "method": "Plane-wave PAW DFT, on periodic slabs. Learned potentials quenched any glass and proposed the poses and paths, and r²SCAN+rVV10 refined the lowest, so it gives the structures, bond lengths and charges. The other functionals' energies are single points on those structures, with hybrids only where the slab has a gap. A lower pose or path may exist, and only a few sorts of first reaction were searched. On a layer those were up to three sorts at what is left of the surface, and one attack on the inhibitor.", "known_errors": "Such calculations failed our test of whether they predict a measured selectivity. A kinetic rule, which we fixed beforehand, turned their energies into a call of growth on one surface, on the other, or with no selectivity. It was right for 22 of 50 published cases (44%), where always saying “no selectivity” is right for 25. Of the 25 selective cases it got 6 and had 3 backwards, and it called 9 of the other 25 selective. Where all the functionals agreed it was right for 19 of 38. On 24 further cases it got 11, as does that same guess. This tests the slabs, the energies and that rule together, and says nothing of any one energy's accuracy. The simpler comparisons of rates that are given here weren't tested themselves, and neither they nor the methods' agreement should be read as a forecast of whether or where a film grows. Each surface is one small, ideal patch, which is taken to stay as it is. A rate is that of the most reactive site that was found, however scarce, so a face with few such sites can seem as reactive as one with many. Steps, grain boundaries, dirt, later reactions, the precursor's decomposition in the gas and the growth of nuclei are left out, so a ratio of first steps' rates isn't a film's selectivity. This method's transition states missed our check against measurements: r²SCAN+rVV10 put 18 of 19, mostly of small molecules on silicon and metals, lower against the gas than experiments do, and was off by 0.38 eV on average (76% of their mean size, or 3.7 decades in a rate at 250 °C), and rev-vdW-DF2 by 0.30 eV (59%). A second check judged r²SCAN+rVV10's mean errors by pass marks that we fixed beforehand. Its measurements are mostly of small molecules, and its desorptions mostly of weakly bound ones, near 200 K. The 55 free-energy barriers to desorption from metals were 22% off, mostly too high, which passes, but is no better than guessing one value for all (rev-vdW-DF2 was 30% off, mostly too low, and misses). Without Au and Ag r²SCAN+rVV10's error is 32%, which would miss. The 31 on bare oxides and graphite were 18% off, which passes (rev-vdW-DF2 was 29% off, and misses). The 20 prefactors of desorption were 1.5 decades off, mostly too high, which only just passes, but is no better than guessing one value for all. The 16 free-energy barriers to a first reaction on metals were 26% off, mostly too low, which misses (rev-vdW-DF2 was 26% off, mostly too low, and misses). The 14 free-energy barriers to a layer's decomposition on metals were 51% off, mostly too high, which misses, and is no better than guessing one value for all (rev-vdW-DF2 was 50% off, and misses). The worst was four times too high, in a perfect layer that left its fragments no free site, and 3 more layers gave no value. The 10 chances that a precursor reacts at a collision were 4.2 decades off, too high in 8, which misses, and is no better than guessing one value for all (rev-vdW-DF2 was 4.0 decades off, too high in 8, and misses). About half of those references are our estimates from the dose that saturates a face, whereas the calculation is for its best site. The 12 chances that H₂ or CH₄ reacts at a collision with a metal were 1.6 decades off, too high in 12, which passes (rev-vdW-DF2 was 1.0 decades off, too high in 10, and passes). The 43 full layers' densities were 27% off, which misses. On metals the outcome was right for 42 of 43 molecules that react on heating, and 18 of 27 that leave whole, which misses. Another 5 of its slowest cases hadn't ended. No rate was checked for a precursor of Mo, Ru or Hf, on a native oxide, or for any precursor on a layer. The SiOCH slab may not be in its lowest form. ", "definitions": "Energies are electronic ones, in eV, with no zero-point term. A binding energy, a top and a reaction energy count from the surface and the molecule apart, and are negative where they lie lower. A reaction's top is its highest saddle, or what stands in for one, and its products may lie higher still. Its barrier is that top above the whole molecule's bound state, as it's given. No barrier was searched between that state and the gas or a path's start, so the desorption barrier is taken as the binding's size. A reaction's values are those of the site where its path was followed, and its product may lie lower at another. A table of the fastest reaction's rates takes each method's own fastest at each temperature. But on a layer each reaction's way in from the gas was followed too, and gives the top where it's the harder step. A layer's loss counts from the intact layer, with any co-reactant apart. It's that of one of the better-held molecules, so a weaker one may go sooner, and the last ones later. A method that has no value for it is given r²SCAN+rVV10's in the fates. Those and the uptakes are a freshly dosed layer's, before any co-reactant. A star marks what is bound to the surface, and ·H a molecule or ligand that has taken up a hydrogen.", "rates": {"about": "Rates are by transition-state theory, from each named method's energies on r²SCAN+rVV10's structures, with a value for each temperature. The spread is the range of the methods' logarithms. rev-vdW-DF2 and optB88-vdW are close kin, so their agreement shows little. Gases are ideal, with their translation, rigid rotation, symmetry number and spin. Calculated vibrations are r²SCAN+rVV10's harmonic ones, of the whole molecule and of the surface's light atoms that it engages. A small imaginary one counts as real, and any under 50 cm⁻¹ is raised to that. Estimated vibrations come from a rule of ours, which turns a gas's rigid motions into soft vibrations and is fitted to calculated ones, so their prefactors are only typical ones. On 919 calculated states, most of them outside that fit, it misses the free energy's thermal part by 12% on average (about 13-fold in a rate at 280 °C), and by far more with bulky ligands, so it's shifted to match a like calculated state where there is one. For a bulky precursor that is bonded or reacting on an insulator's layer, that shift instead comes from fits of ours to how tightly its structure is held, made on about 4,000 calculated states. With each face left out in turn, they miss those states' thermal part by 5% on average (about threefold in a rate at 250 °C). They're less sure in the most crowded states, and at a top that is no saddle. Every site is taken to cover 0.2 nm², to match the calculated one, to ignore its neighbours and to trap each molecule that strikes it while it's empty. Desorption follows from that by detailed balance. “At once” marks a constant over kT/h, about 10¹³ s⁻¹, where this theory fails and no spread is given. A reaction's rate is how fast an unreacted site is converted for good, if that were its only reaction. A product can fall back until its by-product leaves, or until a further step uses it up, which is assumed to take a second. Only the time that a site spends unreacted is counted, so a rate can exceed that step's. A layer's group that leaves as a molecule counts as lost only once it's in the gas. An H atom that splits off an arriving molecule on a metal is assumed not to return. The rate includes the wait for a molecule, so it can't exceed the collisions, and methods that all reach that limit may still differ on the barrier. Tunnelling, other conformers and a weakly bound molecule's free gliding are left out, so the spread isn't the whole error. These are single steps on an ideal face, and not rates of growth.", "celsius": [150, 250, 350], "pressures_Pa": {"precursor": 10, "inhibitor": 100, "co-reactant": 100}}, "surfaces": {"Cu(111)": {"is": "bare Cu(111)", "work_function_eV": {"r²SCAN+rVV10": 4.93}}, "SiOCH": {"is": "methylated amorphous SiO₂ (a model of SiOCH), with 2.8 Si–CH₃ and 1.4 OH per nm²", "note": "This is one patch of 1.5 nm² of one glass, whose sites differ from each other and from other patches'. It has strained small rings, and hollows about 5 Å deep. Its methyls are all on top, where a real low-k film also has them inside, and often pores.", "slab's_band_edges_from_the_vacuum_eV": {"r²SCAN+rVV10": {"highest_filled": -7.73, "lowest_empty": -1.43}, "HSE06-D3(BJ)": {"highest_filled": -8.57, "lowest_empty": -1.24}}}}, "precursor_on_the_clean_surfaces": {"Cu(111)": {"cell": "0.88 nm², 64 atoms before the gas, 4×4 k-points and 510 eV", "doubts": ["Some of these results are doubtful; see the notes after them."], "whole_molecule": {"held_by": "no bond or hydrogen bond, going by distances", "shortest_distances_Å": {"its H to the face's Cu": 2.33}, "bader_charge_of_the_bound_molecule_e": 0.0, "binding_energy_eV": {"r²SCAN+rVV10": -1.32, "rev-vdW-DF2": -1.03, "optB88-vdW": -1.34, "spread": "0.31 eV (23%)"}, "vibrations": "calculated", "desorption": {"log10_prefactor_per_second_at_250_C": 18.3, "log10_rate_constant_per_second": {"r²SCAN+rVV10": [2.8, 5.8, 7.8], "rev-vdW-DF2": [6.3, 8.6, 10.1], "optB88-vdW": [2.6, 5.6, 7.6], "spread": [3.7, 3.0, 2.5]}}}, "fastest_reaction_by_r²SCAN+rVV10_at_250_C": {"equation": "Ta(NMe₂)₅ → C₁₀H₂₉N₅Ta* + H*, by C–H scission", "doubts": ["Some of these results are doubtful; see the notes after them."], "sort": "scission of one of its C–H bonds", "lengths_at_its_top_Å": {"C–H, parting": 1.8}, "bader_charge_of_the_gas's_atoms_at_its_end_e": -0.24, "barrier_eV": {"r²SCAN+rVV10": 0.67, "rev-vdW-DF2": 0.69, "optB88-vdW": 0.75, "spread": "0.08 eV (12%)"}, "top_eV": {"r²SCAN+rVV10": -0.65, "rev-vdW-DF2": -0.34, "optB88-vdW": -0.59, "spread": "0.31 eV (48%)"}, "reaction_energy_eV": {"r²SCAN+rVV10": -0.87, "rev-vdW-DF2": -0.47, "optB88-vdW": -0.72, "spread": "0.40 eV (46%)"}, "vibrations": "calculated", "log10_prefactor_per_second_at_250_C": 12.7, "notes_on_the_results": {"doubts": ["By r²SCAN+rVV10 at 250 °C its H could return within a second, so its rate holds only if that H is carried off.", "On its path the molecule comes near its periodic image, so the values include that contact."]}}, "log10_rate_of_the_fastest_reaction_per_site_per_second": {"r²SCAN+rVV10": [4.1, 4.0, 3.8], "rev-vdW-DF2": [3.2, 2.3, 1.7], "optB88-vdW": [4.0, 4.0, 3.5], "spread": [0.9, 1.7, 2.1]}, "other_reactions": [{"equation": "Ta(NMe₂)₅ → Ta(NMe₂)₄* + NMe₂*", "doubts": ["Some of these results are doubtful; see the notes after them."], "r²SCAN+rVV10": {"reaction_energy_eV": -0.8}, "notes_on_the_results": {"doubts": ["At 250 °C its product mostly falls back.", "On its path the molecule comes near its periodic image, so the values include that contact."]}}], "notes_on_the_results": {"doubts": ["The bound molecule comes within 2.6 Å of its periodic image, so its energy includes that contact."]}}, "SiOCH": {"cell": "1.45 nm², 109 atoms before the gas, 1×1 k-points and 540 eV", "whole_molecule": {"held_by": "1 hydrogen bond between its N and the face's H", "shortest_distances_Å": {"its N to the face's H": 1.73}, "bader_charge_of_the_bound_molecule_e": 0.07, "binding_energy_eV": {"r²SCAN+rVV10": -0.96, "rev-vdW-DF2": -0.87, "optB88-vdW": -1.21, "HSE06-D3(BJ)": -1.04, "ωB97M-V": -0.99, "spread": "0.34 eV (35%)"}, "vibrations": "calculated", "desorption": {"log10_prefactor_per_second_at_250_C": 19.6, "log10_rate_constant_per_second": {"r²SCAN+rVV10": [9.5, 11.4, 12.8], "rev-vdW-DF2": [10.6, 12.3, "at once"], "optB88-vdW": [6.5, 9.0, 10.7], "HSE06-D3(BJ)": [8.6, 10.7, 12.1], "ωB97M-V": [9.2, 11.2, 12.5], "spread": [4.1, 3.3, null]}}}, "fastest_reaction_by_r²SCAN+rVV10_at_250_C": {"equation": "O–H* + Ta(NMe₂)₅ → O–Ta(NMe₂)₄* + HNMe₂", "sort": "exchange of its NMe₂ with the face's O–H", "lengths_at_its_top_Å": {"O–H, parting": 1.16, "H–N, forming": 1.33, "Ta–O, forming": 3.36}, "barrier_eV": {"r²SCAN+rVV10": 0.08, "rev-vdW-DF2": 0.06, "optB88-vdW": 0.05, "HSE06-D3(BJ)": 0.07, "ωB97M-V": 0.13, "spread": "0.08 eV"}, "top_eV": {"r²SCAN+rVV10": -0.88, "rev-vdW-DF2": -0.8, "optB88-vdW": -1.16, "HSE06-D3(BJ)": -0.97, "ωB97M-V": -0.85, "spread": "0.36 eV (41%)"}, "reaction_energy_with_the_by_product_in_the_gas_eV": {"r²SCAN+rVV10": -1.38, "rev-vdW-DF2": -1.3, "optB88-vdW": -1.61, "HSE06-D3(BJ)": -1.58, "ωB97M-V": -1.5, "spread": "0.31 eV (22%)"}, "desorption_barrier_of_the_by_product_eV": {"r²SCAN+rVV10": 0.32, "rev-vdW-DF2": 0.19, "optB88-vdW": 0.34, "HSE06-D3(BJ)": 0.18, "ωB97M-V": 0.4, "spread": "0.22 eV (69%)"}, "vibrations": "calculated"}, "log10_rate_of_the_fastest_reaction_per_site_per_second": {"r²SCAN+rVV10": [4.1, 4.1, 4.0], "rev-vdW-DF2": [4.1, 4.0, 3.9], "optB88-vdW": [4.1, 4.1, 4.0], "HSE06-D3(BJ)": [4.1, 4.1, 4.0], "ωB97M-V": [4.1, 4.1, 4.0], "spread": [0.0, 0.1, 0.1]}}}, "inhibitor_on_the_clean_surfaces": {"Cu(111)": {"cell": "0.88 nm², 64 atoms before the gas, 4×4 k-points and 510 eV", "whole_molecule": {"held_by": "no bond or hydrogen bond, going by distances", "shortest_distances_Å": {"its N to the face's Cu": 2.36}, "its_most_stretched_bond": "Si–N, by 4%", "bader_charge_of_the_bound_molecule_e": 0.0, "binding_energy_eV": {"r²SCAN+rVV10": -0.93, "rev-vdW-DF2": -0.66, "optB88-vdW": -0.81, "spread": "0.27 eV (29%)"}, "vibrations": "calculated", "desorption": {"log10_prefactor_per_second_at_250_C": 18.0, "log10_rate_constant_per_second": {"r²SCAN+rVV10": [7.8, 9.7, 11.0], "rev-vdW-DF2": [11.0, 12.4, "at once"], "optB88-vdW": [9.2, 10.9, 12.0], "spread": [3.2, 2.7, null]}}}, "fastest_reaction_by_r²SCAN+rVV10_at_250_C": {"equation": "SiMe₃(NMe₂) → C₅H₁₄NSi* + H*, by C–H scission", "doubts": ["Some of these results are doubtful; see the notes after them."], "sort": "scission of one of its C–H bonds", "lengths_at_its_top_Å": {"C–H, parting": 2.1}, "bader_charge_of_the_gas's_atoms_at_its_end_e": -0.26, "barrier_eV": {"r²SCAN+rVV10": 0.96, "rev-vdW-DF2": 0.87, "optB88-vdW": 0.94, "spread": "0.09 eV (9%)"}, "top_eV": {"r²SCAN+rVV10": 0.03, "rev-vdW-DF2": 0.21, "optB88-vdW": 0.13, "spread": "0.18 eV"}, "reaction_energy_eV": {"r²SCAN+rVV10": -0.37, "rev-vdW-DF2": -0.09, "optB88-vdW": -0.17, "spread": "0.28 eV (76%)"}, "vibrations": "calculated", "log10_prefactor_per_second_at_250_C": 13.2, "notes_on_the_results": {"doubts": ["By r²SCAN+rVV10 at 250 °C its H could return within a second, so its rate holds only if that H is carried off."]}}, "log10_rate_of_the_fastest_reaction_per_site_per_second": {"r²SCAN+rVV10": [0.8, 0.7, 0.7], "rev-vdW-DF2": [-1.3, -1.0, -0.8], "optB88-vdW": [-0.3, -0.2, -0.1], "spread": [2.1, 1.7, 1.5]}, "other_reactions": [{"equation": "SiMe₃(NMe₂) → SiMe₃* + NMe₂*", "r²SCAN+rVV10": {"reaction_energy_eV": -0.45}}]}, "SiOCH": {"cell": "1.45 nm², 109 atoms before the gas, 1×1 k-points and 540 eV", "whole_molecule": {"held_by": "1 hydrogen bond between its N and the face's H", "shortest_distances_Å": {"its N to the face's H": 1.68}, "bader_charge_of_the_bound_molecule_e": 0.08, "binding_energy_eV": {"r²SCAN+rVV10": -0.84, "rev-vdW-DF2": -0.79, "optB88-vdW": -0.98, "HSE06-D3(BJ)": -0.88, "ωB97M-V": -0.82, "spread": "0.19 eV (23%)"}, "vibrations": "calculated", "desorption": {"log10_prefactor_per_second_at_250_C": 18.2, "log10_rate_constant_per_second": {"r²SCAN+rVV10": [9.3, 11.0, 12.2], "rev-vdW-DF2": [9.9, 11.5, 12.6], "optB88-vdW": [7.6, 9.7, 11.0], "HSE06-D3(BJ)": [8.8, 10.6, 11.8], "ωB97M-V": [9.5, 11.2, 12.3], "spread": [2.3, 1.8, 1.6]}}}, "fastest_reaction_by_r²SCAN+rVV10_at_250_C": {"equation": "O–H* + SiMe₃(NMe₂) → O–SiMe₃* + HNMe₂", "sort": "exchange of its NMe₂ with the face's O–H", "lengths_at_its_top_Å": {"O–H, parting": 1.65, "H–N, forming": 1.05, "Si–O, forming": 2.31}, "barrier_eV": {"r²SCAN+rVV10": 0.56, "rev-vdW-DF2": 0.52, "optB88-vdW": 0.49, "HSE06-D3(BJ)": 0.58, "ωB97M-V": 0.5, "spread": "0.09 eV (16%)"}, "top_eV": {"r²SCAN+rVV10": -0.28, "rev-vdW-DF2": -0.27, "optB88-vdW": -0.49, "HSE06-D3(BJ)": -0.3, "ωB97M-V": -0.32, "spread": "0.22 eV (79%)"}, "reaction_energy_with_the_by_product_in_the_gas_eV": {"r²SCAN+rVV10": -1.0, "rev-vdW-DF2": -0.93, "optB88-vdW": -1.06, "HSE06-D3(BJ)": -1.07, "ωB97M-V": -1.02, "spread": "0.14 eV (14%)"}, "desorption_barrier_of_the_by_product_eV": {"r²SCAN+rVV10": 0.41, "rev-vdW-DF2": 0.4, "optB88-vdW": 0.57, "HSE06-D3(BJ)": 0.46, "ωB97M-V": 0.45, "spread": "0.17 eV (41%)"}, "vibrations": "calculated", "log10_prefactor_per_second_at_250_C": 11.9}, "log10_rate_of_the_fastest_reaction_per_site_per_second": {"r²SCAN+rVV10": [0.6, 0.3, 0.0], "rev-vdW-DF2": [0.5, 0.2, 0.0], "optB88-vdW": [3.0, 2.2, 1.7], "HSE06-D3(BJ)": [0.8, 0.4, 0.2], "ωB97M-V": [1.1, 0.6, 0.4], "spread": [2.5, 2.0, 1.7]}}}, "inhibitor_layers": {"Cu(111)": {"form": "a layer of SiC₅H₁₄N from SiMe₃(NMe₂), held by C–Cu bonds (SiMe₃(NMe₂) → SiC₅H₁₄N* + ½ H₂)", "height_Å": 6.2, "bonds_to_the_face": {"C–Cu": {"for_each_molecule": 1.5, "mean_Å": 2.17}, "N–Cu": {"for_each_molecule": 0.2, "mean_Å": 2.19}}, "share_of_the_face_hidden_from_above": 0.98, "widest_opening_from_above_Å": 0.5, "widest_opening_with_one_missing_Å": 5.2, "energy_of_adding_the_first_eV": {"r²SCAN+rVV10": -0.1, "rev-vdW-DF2": 0.21, "optB88-vdW": 0.15, "spread": "0.31 eV (310%)"}, "notes_on_the_results": {"doubts": ["By r²SCAN+rVV10 this form wouldn't be taken up in 100 s at 100 Pa and then stay for a second, between 100 and 300 °C, so the layer may not form.", "At 200 °C, with the inhibitor at 100 Pa and what it gives off at 0.1 Pa, this layer's free energy is about 2.2 eV a cell above that of the clean face, by r²SCAN+rVV10 and a lone molecule's thermal terms. So it would fill only with more of the inhibitor, or less of that gas."]}}, "SiOCH": {"form": "a layer of SiC₃H₉ from SiMe₃(NMe₂), held by Si–O bonds, in place of some of the face's H (SiMe₃(NMe₂) + H* → SiC₃H₉* + C₂H₇N)", "doubts": ["Some of these results are doubtful; see the notes after them."], "molecules_in_the_cell": 1, "molecules_per_nm2": 0.7, "height_Å": 3.1, "bonds_to_the_face": {"Si–O": {"for_each_molecule": 1.0, "mean_Å": 1.65}}, "share_of_the_face_hidden_from_above": 0.2, "widest_opening_from_above_Å": 10.4, "face's_protons_left_in_the_cell": {"O–H": 1}, "energy_of_adding_the_first_eV": {"r²SCAN+rVV10": -1.0, "rev-vdW-DF2": -0.94, "optB88-vdW": -1.09, "HSE06-D3(BJ)": -1.1, "ωB97M-V": -1.03, "spread": "0.16 eV (16%)"}, "loss_by_NH₃": {"equation": "C₃H₉Si* + NH₃ → C₃H₁₁NSi + H*", "top_eV": {"r²SCAN+rVV10": 1.03, "rev-vdW-DF2": 0.97, "optB88-vdW": 0.95, "HSE06-D3(BJ)": 1.1, "ωB97M-V": 1.06, "spread": "0.15 eV (15%)"}, "reaction_energy_with_the_by_product_in_the_gas_eV": {"r²SCAN+rVV10": 1.0, "rev-vdW-DF2": 0.96, "optB88-vdW": 1.12, "HSE06-D3(BJ)": 1.1, "ωB97M-V": 1.04, "spread": "0.16 eV (16%)"}, "vibrations": "calculated", "log10_rate_per_molecule_per_second": {"r²SCAN+rVV10": [-12.1, -9.6, -7.8], "rev-vdW-DF2": [-11.5, -9.1, -7.4], "optB88-vdW": [-11.2, -8.8, -7.2], "HSE06-D3(BJ)": [-13.0, -10.2, -8.4], "ωB97M-V": [-12.5, -9.9, -8.1], "spread": [1.8, 1.4, 1.2]}}, "notes_on_the_results": {"doubts": ["The layer that we call full hides 20% of the face, not counting the face's own groups, and has an opening 10.4 Å wide. One more molecule can be added, and only our criterion on its energy stops the layer there."]}}}, "precursor_on_a_full_layer": {"Cu(111)": "It wasn't calculated, since this layer isn't shown to stay at any of these temperatures, by any of the methods.", "SiOCH": {"cell": "1.45 nm², with 121 atoms in the slab and its layer, 1×1 k-points and a cutoff of 540 eV", "whole_molecule": {"held_by": "no bond or hydrogen bond, going by distances", "shortest_distances_Å": {"its H to the face's Si": 2.78}, "height_of_its_Ta_above_the_undisturbed_layer's_highest_heavy_atom_Å": 0.4, "bader_charge_of_the_bound_molecule_e": 0.02, "binding_energy_eV": {"r²SCAN+rVV10": -0.79, "rev-vdW-DF2": -0.69, "optB88-vdW": -1.11, "HSE06-D3(BJ)": -0.9, "ωB97M-V": -0.93, "spread": "0.42 eV (53%)"}, "vibrations": "estimated", "desorption": {"log10_rate_constant_per_second": {"r²SCAN+rVV10": [11.5, "at once", "at once"], "rev-vdW-DF2": [12.7, "at once", "at once"], "optB88-vdW": [7.7, 10.0, 11.5], "HSE06-D3(BJ)": [10.2, 12.0, "at once"], "ωB97M-V": [9.9, 11.8, 13.0], "spread": [5.0, null, null]}}}, "fastest_reaction_by_r²SCAN+rVV10_at_250_C": {"equation": "O–H* + Ta(NMe₂)₅ → O–Ta(NMe₂)₄* + HNMe₂", "sort": "exchange of its NMe₂ with the face's O–H", "lengths_at_its_top_Å": {"O–H, parting": 1.15, "H–N, forming": 1.37, "Ta–O, forming": 3.19}, "barrier_eV": {"r²SCAN+rVV10": 0.95, "rev-vdW-DF2": 0.93, "optB88-vdW": 0.9, "HSE06-D3(BJ)": 1.01, "ωB97M-V": 1.04, "spread": "0.14 eV (15%)"}, "top_eV": {"r²SCAN+rVV10": 0.16, "rev-vdW-DF2": 0.23, "optB88-vdW": -0.21, "HSE06-D3(BJ)": 0.11, "ωB97M-V": 0.11, "spread": "0.44 eV (275%)"}, "reaction_energy_with_the_by_product_in_the_gas_eV": {"r²SCAN+rVV10": -0.57, "rev-vdW-DF2": -0.48, "optB88-vdW": -0.85, "HSE06-D3(BJ)": -0.73, "ωB97M-V": -0.72, "spread": "0.37 eV (65%)"}, "desorption_barrier_of_the_by_product_eV": {"r²SCAN+rVV10": 0.5, "rev-vdW-DF2": 0.33, "optB88-vdW": 0.49, "HSE06-D3(BJ)": 0.34, "ωB97M-V": 0.59, "spread": "0.26 eV (52%)"}, "vibrations": "calculated and estimated", "log10_prefactor_per_second_at_250_C": 13.8}, "log10_rate_of_the_fastest_reaction_per_site_per_second": {"r²SCAN+rVV10": [-4.1, -3.7, -3.4], "rev-vdW-DF2": [-5.0, -4.4, -4.0], "optB88-vdW": [0.3, -0.2, -0.4], "HSE06-D3(BJ)": [-3.5, -3.2, -3.0], "ωB97M-V": [-3.5, -3.2, -3.0], "spread": [5.3, 4.2, 3.6]}}}, "precursor_on_a_layer_with_one_molecule_missing": {"Cu(111)": "It wasn't calculated, since this layer isn't shown to stay at any of these temperatures, by any of the methods.", "SiOCH": "The cell holds one molecule, so this is the clean surface."}, "comparison": {"about": "These are calculated steps on ideal slabs, and no forecast of whether or where a film grows, even where the methods agree. A rule that we built on such steps called 22 of 50 published cases of selective deposition rightly (44%), where always saying “no selectivity” gets 25. What follows comes from the same states as the rates above. The precursor's uptake is how often an empty site gains it for at least a second. Where the bound molecule stays that long, every collision is assumed to count, less any that a calculated saddle before that state turns back. Otherwise it's the collisions times the chance of its likeliest reaction that leaves its central atom there. It has a range where a product can fall back or carry that atom off, or where the whole molecule, if it ignored its neighbours, would fill most sites but leaves within a second, as the further step that uses that state up takes a second or no time. Where r²SCAN+rVV10 has a by-product leave within that second, its calculated exit is the further step, and gives no range. By our own criterion the inhibitor stays where a lone molecule takes the layer's form within 100 s at 100 Pa, and then can't return to the gas within a second. A form that loses an H to a metal, or an acidic one to a bare metallic nitride's N or a metal's adsorbed O (whose hop to the metal is assumed), stays instead unless it's over 0.2 eV uphill in free energy, with that H adsorbed or gone as H₂ at 0.1 Pa, and always where we lack the H's energy. The layer is then taken to be complete, unless heat removes one of its molecules, or takes one over the top of a scission on a metal (other than a β hydrogen's), within a second, which may only thin it, and the precursor then has no rate. Nor has it where a form that wouldn't last crosses such a top, or loses one of two fragments other than H, sooner than it returns to the gas. Otherwise, where no form stays the surface is taken to be clean, though a few molecules may still break there, and where only another form does, whose layer wasn't calculated, the precursor has no rate. A layer is full by our own cut-off on what a further molecule gains, and a missing molecule's site is as it was before the inhibitor came. Further bonds, cross-links and reactions of a molecule's leftover ligands are left out, and only a few sorts of loss were searched. A form that has given off a by-product is assumed not to return, though on a hydroxylated oxide it might, by taking a neighbouring OH's proton.", "the_inhibitor's_fate": {"Cu(111)": {"r²SCAN+rVV10": ["doesn't stay", "doesn't stay", "doesn't stay"], "rev-vdW-DF2": ["doesn't stay", "doesn't stay", "doesn't stay"], "optB88-vdW": ["doesn't stay", "doesn't stay", "doesn't stay"]}, "SiOCH": {"note": "These leave out its decomposition, which has no calculated rate.", "r²SCAN+rVV10": ["stays", "stays", "stays"], "rev-vdW-DF2": ["stays", "stays", "stays"], "optB88-vdW": ["stays", "stays", "stays"], "HSE06-D3(BJ)": ["stays", "stays", "stays"], "ωB97M-V": ["stays", "stays", "stays"]}}, "log10_of_the_precursor's_uptake_on_Cu(111)_over_that_on_SiOCH": {"without the inhibitor": {"r²SCAN+rVV10": [0.0, 0.0, -0.2], "rev-vdW-DF2": [-0.9, -1.8, -2.2], "optB88-vdW": [0.0, -0.1, -0.5], "spread": [0.9, 1.8, 2.0]}}, "at_250_C": {"the inhibitor": "By r²SCAN+rVV10, on Cu(111) the inhibitor doesn't stay, and on SiOCH it stays. On SiOCH one more molecule would still lower the free energy, by about 0.4 eV, so a real layer may be denser, and may block better. On SiOCH the layer that we call full hides only 20% of the face, not counting any groups of the face's own. On SiOCH no rate is given for the layer's loss by heat.", "without the inhibitor": "By r²SCAN+rVV10, on Cu(111) the precursor is taken up by reacting (Ta(NMe₂)₅ → C₁₀H₂₉N₅Ta* + H*, by C–H scission), at about 10^4 s⁻¹. On Cu(111) that holds only if the H that it loses doesn't return, which is unlikely unless it reacts further, as the step is uphill in free energy even with that H gone as H₂. On SiOCH the precursor is taken up by reacting (O–H* + Ta(NMe₂)₅ → O–Ta(NMe₂)₄* + HNMe₂), at about 10^4 s⁻¹. Its calculated uptake is within tenfold on the two by r²SCAN+rVV10 and optB88-vdW, but at least tenfold faster on SiOCH by rev-vdW-DF2. It's over 1 s⁻¹ on both by all 3 methods."}}, "run_times": {"about": "Measured hours of all the calculations that this pair draws on, most of which other records share. A card is a GPU.", "programs": ["dft", "dft", "PET-MAD-S 1.6.0", "dft-python", "simple-dftd3 1.7"], "r²SCAN+rVV10": {"core_hours": 1305.22}, "rev-vdW-DF2": {"core_hours": 75.89}, "optB88-vdW": {"core_hours": 74.48}, "HSE06-D3(BJ)": {"core_hours": 20.38, "card_hours": 0.09}, "ωB97M-V": {"core_hours": 63.37, "card_hours": 0.16}, "searches, and other runs": {"core_hours": 460.7, "card_hours": 0.14}}}